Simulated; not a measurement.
{"series": "A radical breaks one of a surface atom's bonds (the surface: Si(100)-(2×1), with one F on each dimer atom; the site: 1; the bond: to *Si (a back bond); the atom's end groups: F₂; the atom's bonds to the solid: 2; the atom that the radical attacks: the reacting one; the earlier steps: 1 × F₂)", "what_changes": "the etchant", "about": "These values are gathered from the members' own records, and the series may have further members that aren't given here. A pair of members is compared in the methods that have both. The methods disagree on it if two put it in opposite orders, each by more than any stated margin, and it's otherwise too close to tell if one is within that margin. Signs are counted likewise. A percentage is null where the mean size is within the margin. Agreement between methods doesn't show that they're right.", "quantities": [{"quantity": "the largest rise on the whole way from the reactants to the products, any desorption included, in eV", "methods_and_checks": ["Plane-wave PAW DFT on slabs in the DFT code, with no zero-point terms. A learned potential proposed the structures, r²SCAN+rVV10 converged them, and any other method is a single point on those. For five abstractions of H from silanes and germane by H or Br atoms in the gas, whose measured activation energies are 0.03 to 0.22 eV, r²SCAN+rVV10 and HSE06-D3(BJ) gave no barrier, and CCSD(T) on r²SCAN+rVV10's paths was 67% too low, so all missed our mark. The highest step of one atom's removal didn't predict the measured activation energies of eight whole etches of Si and SiO₂, and missed our mark. Three of those, all by halogens or their atoms, had a stage for which no path to a stable product was found, and the other five were off by 0.8 eV on average (about 80%). RPBE has no dispersion term, so can put a state that dispersion binds, as it does a large adsorbed molecule, far too high. The methods' agreement is therefore also counted without it. A value “on a cluster” is a hybrid's on the slab, corrected to the named method on a cluster that is cut from it, and so isn't independent of that hybrid's."], "members": [{"member": "Br", "note": "No saddle was found. Its own record lists a doubt. Its path was found by leading the etchant in along one line, and a free one may react elsewhere first.", "r²SCAN+rVV10": 0.0}, {"member": "Cl", "note": "No saddle was found. Its own record lists a doubt. A search for the etchant's first reaction there has a record of its own. Its path was found by leading the etchant in along one line, and a free one may react elsewhere first.", "r²SCAN+rVV10": 0.0}, {"member": "F", "note": "No saddle was found. Its own record lists a doubt. A search for the etchant's first reaction there has a record of its own. Its path was found by leading the etchant in along one line, and a free one may react elsewhere first.", "r²SCAN+rVV10": 0.0}, {"member": "H", "note": "No saddle was found. Its own record lists a doubt. Its path was found by leading the etchant in along one line, and a free one may react elsewhere first.", "r²SCAN+rVV10": 0.0}]}, {"quantity": "the reaction energy, in eV", "methods_and_checks": ["Plane-wave PAW DFT on slabs in the DFT code, with no zero-point terms. A learned potential proposed the structures, r²SCAN+rVV10 converged them, and any other method is a single point on those. For five abstractions of H from silanes and germane by H or Br atoms in the gas, whose measured activation energies are 0.03 to 0.22 eV, r²SCAN+rVV10 and HSE06-D3(BJ) gave no barrier, and CCSD(T) on r²SCAN+rVV10's paths was 67% too low, so all missed our mark. The highest step of one atom's removal didn't predict the measured activation energies of eight whole etches of Si and SiO₂, and missed our mark. Three of those, all by halogens or their atoms, had a stage for which no path to a stable product was found, and the other five were off by 0.8 eV on average (about 80%). RPBE has no dispersion term, so can put a state that dispersion binds, as it does a large adsorbed molecule, far too high. The methods' agreement is therefore also counted without it. A value “on a cluster” is a hybrid's on the slab, corrected to the named method on a cluster that is cut from it, and so isn't independent of that hybrid's."], "members": [{"member": "Br", "note": "Its own record lists a doubt. It's to the lowest product found. The path's own is -1.49 eV in r²SCAN+rVV10.", "r²SCAN+rVV10": -1.54, "CCSD(T) on a cluster": -1.33, "HSE06-D3(BJ)": -1.46, "rev-vdW-DF2": -1.45, "RPBE": -0.98, "ωB97M-V on a cluster": -1.35}, {"member": "Cl", "note": "Its own record lists a doubt. A search for the etchant's first reaction there has a record of its own.", "r²SCAN+rVV10": -2.13, "CCSD(T) on a cluster": -1.92, "HSE06-D3(BJ)": -2.03, "rev-vdW-DF2": -2.04, "RPBE": -1.56, "ωB97M-V on a cluster": -2.05}, {"member": "F", "note": "Its own record lists a doubt. A search for the etchant's first reaction there has a record of its own.", "r²SCAN+rVV10": -4.11, "CCSD(T) on a cluster": -3.99, "HSE06-D3(BJ)": -3.86, "rev-vdW-DF2": -4.18, "RPBE": -3.76, "ωB97M-V on a cluster": -3.99}, {"member": "H", "note": "Its own record lists a doubt. It's to the lowest product found, which is at another bond or site than the path. The path's own is -1.29 eV in r²SCAN+rVV10.", "r²SCAN+rVV10": -1.37, "CCSD(T) on a cluster": -1.32, "HSE06-D3(BJ)": -1.26, "rev-vdW-DF2": -1.46, "RPBE": -1.26, "ωB97M-V on a cluster": -1.35}], "agreement": {"margin": 0.03, "all methods but CCSD(T) on a cluster and RPBE and ωB97M-V on a cluster": {"on_each_member's_sign": {"agree": 4, "disagree": 0}, "on_each_pair's_order": {"agree": 5, "disagree": 0, "too_close_to_tell": 1}}, "all methods": {"on_each_member's_sign": {"agree": 4, "disagree": 0}, "on_each_pair's_order": {"agree": 5, "disagree": 1}}, "HSE06-D3(BJ) against r²SCAN+rVV10": {"on_each_member's_sign": {"agree": 4, "disagree": 0}, "on_each_pair's_order": {"agree": 6, "disagree": 0}, "mean_difference": 0.135, "mean_absolute_difference_as_percent_of_the_mean_size": 5.9, "mean_absolute_difference_in_changes_between_members_as_percent_of_their_mean_size": 5.9}, "rev-vdW-DF2 against r²SCAN+rVV10": {"on_each_member's_sign": {"agree": 4, "disagree": 0}, "on_each_pair's_order": {"agree": 5, "disagree": 0, "too_close_to_tell": 1}, "mean_difference": 0.005, "mean_absolute_difference_as_percent_of_the_mean_size": 3.7, "mean_absolute_difference_in_changes_between_members_as_percent_of_their_mean_size": 7.9}, "CCSD(T) on a cluster against r²SCAN+rVV10": {"on_each_member's_sign": {"agree": 4, "disagree": 0}, "on_each_pair's_order": {"agree": 5, "disagree": 0, "too_close_to_tell": 1}, "mean_difference": 0.148, "mean_absolute_difference_as_percent_of_the_mean_size": 6.4, "mean_absolute_difference_in_changes_between_members_as_percent_of_their_mean_size": 6.5}, "RPBE against r²SCAN+rVV10": {"on_each_member's_sign": {"agree": 4, "disagree": 0}, "on_each_pair's_order": {"agree": 5, "disagree": 1}, "mean_difference": 0.398, "mean_absolute_difference_as_percent_of_the_mean_size": 17.4, "mean_absolute_difference_in_changes_between_members_as_percent_of_their_mean_size": 18.0}, "ωB97M-V on a cluster against r²SCAN+rVV10": {"on_each_member's_sign": {"agree": 4, "disagree": 0}, "on_each_pair's_order": {"agree": 5, "disagree": 0, "too_close_to_tell": 1}, "mean_difference": 0.103, "mean_absolute_difference_as_percent_of_the_mean_size": 4.5, "mean_absolute_difference_in_changes_between_members_as_percent_of_their_mean_size": 6.2}}}]}